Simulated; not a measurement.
{"step": "Ni(CO)4* → Ni(CO)3* + CO*", "covered_by": "I*, 5 in the cell, or 4.8 a nm²", "face": "δ-Ni₂Si(100)", "about": "Part of a network of reactions for the thermal atomic layer deposition of Ni2Si on itself. The slab was cut from the crystal at rev-vdW-DF2's lattice (a = 5.016, b = 3.715, c = 7.040 Å), and is 6.9 Å thick, with its lowest 44% of atoms held and Ni outermost. In rev-vdW-DF2 it had the lowest surface energy, by only 1 to 3%, of 57 endings of 9 low-index faces that aren't polar, each in its smallest cell, at chemical potentials midway between those of the film's equilibria with its two neighbouring solids. In rev-vdW-DF2's tests of this slab with Cl, CO and an adatom, a finer k-mesh than the energies' moved an energy of adsorption by up to 0.007 eV (0.5%), a wider cell (where the site was the same) by 0.009 eV (0.7%), and more held layers by 0.07 eV (5.0%), where the percentages are of those energies' mean size. The film is taken to be this form of the crystal, though it may grow in another, or be amorphous.", "method": "Plane-wave PAW DFT in our DFT code. rev-vdW-DF2 made the structures and vibrations, from starts that learned potentials proposed, and r²SCAN+rVV10, optB88-vdW and RPBE are single points on those structures. optB88-vdW is close kin to rev-vdW-DF2, so their agreement shows little. RPBE has no dispersion, so it binds large fragments too weakly, to the slab and to each other. A star marks what is adsorbed. Energies are electronic, with no zero-point energy unless they say so. PET-MAD ran with D3 dispersion. The slab is Ni48Si24, with its lowest 32 atoms held, in a cell of 1.05 nm² by 25 Å, with a dipole correction. Its k-mesh is 2×2 shifted for structures and 3×3 for energies, which are extrapolated from a Gaussian smearing of 0.2 eV. Each energy had a search for lower electronic states. rev-vdW-DF2's also tested for a magnet, and the other methods have spin only where it found one. In a bond or a structure the slab's atoms are marked (s) and the layer's (l), and z is from the slab's highest atom under the layer alone. Atoms count as bonded within 1.22 times the sum of their covalent radii plus 0.1 Å, and hollows of different stacking aren't told apart. Wavenumbers are with the slab held still, so by the reduced mass the stretch of a bond to one of its atoms is too low, by up to about half where that atom is much the lighter. The layer is held still too, so the stretch of a heavy atom's bond to one of its light atoms can be several times too low. The layer's copies are spectators, and whatever the equation names is added to them. Every structure has that same count, which stay whole on the slab but are arranged anew, and its energy is taken against the layer alone, as its own search arranged it, which needn't be the lowest way. What is added can squeeze the spectators into the rest of a small cell, which can cost more than on a wide face at this coverage. Only a metal atom that is added, bare or in a complex, may bond to spectators, and not if one of its ligands is their like. Any other bond to one counts as another species, and so as another step. Whether such a layer would form, or last at a process's temperature, isn't tested here. Each reactant and product is at its lowest found, in a cell of its own with the whole layer. But Ni(CO)4* was sought by landing the free molecule, so a lower form may lie behind a barrier. A path may pass through such a form, and the values still count from the given one.", "the_layer_alone_in_rev-vdW-DF2": {"copies_by_their_bonds": {"I to 2 Ni": 3, "I to 1 Ni and 1 Si": 2}}, "search": "The learned potential PET-MAD began 18 scans and 40 guesses with the bonds half made, tried tops in 64 further arrangements of the spectators, and refined the lowest. DFT tried 1 of its lowest paths, and a lower one may exist. Moves between sites, of the spectators too, are taken to be faster than the step.", "known_errors": ["Against 15 barriers of small molecules on Ru, Rh, Ir and NiAl, derived from measurements (three are those of functionals that match molecular beams, one of them RPBE), the mean absolute error was 0.41 eV (46% of the mean size) in rev-vdW-DF2, 0.50 (55%) in r²SCAN+rVV10, 0.35 (39%) in optB88-vdW and 0.16 (18%) in RPBE. On average rev-vdW-DF2 put the 7 from the gas 0.56 eV (77%) too low, the 5 splittings on the surface 0.29 eV (31%) too low and the 3 recombinations 0.28 eV (22%) too high. In rev-vdW-DF2, 29 differences between them of over 0.2 eV (0.87 on average) were 58% off, and 86% had the right sign. So rev-vdW-DF2 missed our pass mark (0.2 eV and 25%, with differences under 50% off and 85% right in sign). RPBE met it. Trends between faces are barely tested. No measured case had a halogen, a precursor or a large ligand, or was on Mo or a silicide.", "In all 26 whole reactions that were checked against tabulated enthalpies (of metal halides, carbonyls and RuO₄), all four methods put the way from the gaseous precursor to the film too far uphill, by a mean 1.6 to 1.9 eV a molecule (47% to 57% of the mean size). Their spread doesn't show this error, and how it's shared among the steps is unknown.", "That check is of clean faces. Among spectators only two values were checked, water's binding among O on Ru and CO's barrier to burning among O on Rh (with 0.44 of a layer, against the measured 0.5), and the mean absolute error was 0.18 eV (20% of the mean size) in rev-vdW-DF2, 0.33 (37%) in r²SCAN+rVV10, 0.18 (21%) in optB88-vdW and 0.27 (30%) in RPBE. These are too few for a pass.", "A lower arrangement may exist. A fragment that is no step's reactant has seldom had such a start.", "Of 161 random states and tops on covered faces, a search twice as long from another seed found one lower by over 0.1 eV for 29 (18%), by 1.12 eV at most, and only a higher one for 25. It found one for 1 of the 2 that had none.", "In 14 random cases with no spin in the narrower cells, VASP's r²SCAN+rVV10 gave the saddles' heights over their two ends within 0.008 eV of this program's on average (1.0% of their mean size), and 0.04 eV at worst."], "outcome": "The top is a saddle that was converged on DFT's forces, with a negative curvature along its mode. DFT relaxations from its two sides gave the structures before and after it. Those could stop at 0.05 eV/Å, so either may be a shelf and no true minimum.", "top_above_the_reactants_eV": {"covered": {"rev-vdW-DF2": 0.05, "r²SCAN+rVV10": 0.05, "optB88-vdW": 0.03, "RPBE": 0.02, "range": "0.03 eV, of values near zero (0.02 eV without RPBE)"}}, "top_above_the_free_molecule_eV": {"covered": {"rev-vdW-DF2": -1.95, "r²SCAN+rVV10": -2.36, "optB88-vdW": -1.87, "RPBE": 0.35, "range": "2.71 eV, 166% of their mean size (0.49 eV without RPBE)", "signs": "differ, but only by RPBE's"}}, "entrance": "PET-MAD pressed the molecule through the layer onto the slab and lifted it off in several ways, and DFT relaxed only the highest point of the lowest one or two, with the height of its centre held and springs that keep its bonds from stretching far, which can raise it. A point whose layer then moved by over 0.8 Å is passed over, so the easiest way in may be lower. It lay 4.1 Å from the slab, and at 0.01 eV against the free molecule in rev-vdW-DF2. So no clear barrier over the gas was seen, but the potential may hide one further in.", "rates": {"about": "By transition-state theory, at kT/h over the highest in free energy of the top and the two sides, with no tunnelling, diffusion or count of equivalent paths. Where two fragments meet, a constant is per site, and is to be multiplied by both coverages. The adsorbate's atoms vibrate harmonically on a rigid slab, with imaginary modes and those under 50 cm⁻¹ raised to that, which understates the entropy of what is loosely bound. They leave out the layer's own vibrations and the entropy of its arrangements. The products apart have no energy here, so no rise to them is counted.", "°C": [200, 300, 400], "forward": {"rev-vdW-DF2_zero_point_change_to_the_top_eV": 0.0, "rev-vdW-DF2_prefactor_over_the_top_at_300_°C_per_s": "3.6e+12", "log10_rate_constant_per_s": {"rev-vdW-DF2": [12.0, 12.1, 12.2], "r²SCAN+rVV10": [12.1, 12.2, 12.2], "optB88-vdW": [12.2, 12.3, 12.3], "RPBE": [12.4, 12.4, 12.5], "range": [0.4, 0.3, 0.3], "range_without_RPBE": [0.2, 0.2, 0.1]}}, "from_the_gas": {"about": "Of an ideal gas that is trapped at every collision, and then either leaves or takes this step, on 15 sites a nm². It assumes a free way to where the path begins, which may be a ready hole in the layer, so the real chance may be orders of magnitude lower.", "collisions_per_site_and_s_at_10_Pa": [6200.0, 5600.0, 5200.0], "log10_chance_per_collision_if_the_way_in_is_free": {"rev-vdW-DF2": [0.0, 0.0, 0.0], "r²SCAN+rVV10": [0.0, 0.0, 0.0], "optB88-vdW": [0.0, 0.0, 0.0], "RPBE": [-10.2, -9.4, -8.8], "range": [10.2, 9.4, 8.8], "range_without_RPBE": [0.0, 0.0, 0.0]}}}, "in_rev-vdW-DF2": {"apart": {"Ni(CO)4*": "Ni to 4 Ni and 1 Si; C to 2 Ni; C to 1 Ni (×2)"}, "along_the_path": {"before": {"eV_against_the_top_on_the_structures_mesh": -0.04, "parting_Ni1–C6_Å": 2.06, "bonded": "Ni to 4 Ni and 1 Si; C to 2 Ni; C to 1 Ni (×2)"}, "top": {"eV_against_the_top_on_the_structures_mesh": 0.0, "parting_Ni1–C6_Å": 2.37, "bonded": "Ni to 4 Ni and 1 Si; C to 1 Ni (×3)"}, "after": {"eV_against_the_top_on_the_structures_mesh": -0.03, "parting_Ni1–C6_Å": 2.66, "bonded": "Ni to 3 Ni and 1 Si; C to 1 Ni (×3)"}}, "at_the_top": {"bonds_to_the_slab_Å": {"Ni1–Si(s)": [2.41], "Ni1–Ni(s)": [2.58, 2.63, 2.64, 2.72], "C4–Ni(s)": [1.92], "C6–Ni(s)": [1.79], "C8–Ni(s)": [1.84]}, "own_bonds_Å": {"Ni1–C2": 1.8, "C2–O3": 1.14, "Ni1–C4": 1.98, "C4–O5": 1.18, "C6–O7": 1.16, "Ni1–C8": 2.04, "C8–O9": 1.17}, "bader_charge_e": -0.63, "bader_charges_e": {"Ni1": 0.38, "C2": 1.02, "O3": -1.08, "C4": 0.71, "O5": -1.08, "C6": 0.84, "O7": -1.11, "C8": 0.79, "O9": -1.1}, "work_function_eV": {"the_layer_alone": 5.03, "with_it": 5.26}, "wavenumbers_cm-1": "12 58 86 88 95 105 117 136 157 211 219 255 287 306 342 376 382 391 398 433 454 473 482 1771 1855 1916 2067", "to_the_nearest_spectators_Å": ["O7–I(l) 3.38", "O9–I(l) 3.38", "C4–I(l) 3.40"], "structure_Å": "Ni1 0.00 0.00 1.24; C2 0.24 -0.06 3.03; O3 0.33 -0.11 4.16; C4 -1.48 -1.31 1.41; O5 -1.83 -1.96 2.33; C6 2.34 -0.35 1.30; O7 2.94 -0.27 2.29; C8 -0.39 2.00 1.35; O9 -0.45 2.70 2.29; Si(s) -0.22 -0.34 -1.14; Ni(s) 1.96 -0.64 -0.42; Ni(s) -0.67 1.82 -0.46; Ni(s) -2.36 -0.21 0.10; Ni(s) 0.08 -2.45 0.04; I(l) 5.17 -2.74 1.70; I(l) -2.88 4.95 1.68; I(l) -3.95 1.00 1.78"}}, "notes": ["On the clean face's lowest proposed path DFT found no saddle, as it only falls towards the products, so there is no top to compare.", "In RPBE the reactant lies above the free molecule at this structure, so barriers and rates from that state mean little there."], "doubts": ["Some of these results are doubtful; see the notes after them."], "notes_on_the_results": {"doubts": ["On PET-MAD 17 of 56 starts of Ni(CO)4* broke up, so it may split where it reaches the slab, as most of those starts put it in a ready hole in the layer. Its state is only the lowest that stayed whole.", "In rev-vdW-DF2 2 of 5 starts of Ni(CO)4* on the clean face didn't stay as they were. The lowest of those became Ni(CO)3* + CO*, 1.31 eV below the given state, which may be short-lived.", "On PET-MAD 45 of 112 starts of Ni(CO)4* on the clean face broke up, so it may split as it lands. Its state is only the lowest that stayed whole.", "On a rigid slab the saddle has no imaginary mode, so its lowest one is left out of the rates."]}, "run_times": ["a search for a fragment's layers with the learned potential PET-MAD (82 atoms): 1,012 s on 16 vCPUs (AMD EPYC).", "anneals by molecular dynamics, and relaxations with a learned potential, and not DFT (77 atoms): 121 s on one shared H100.", "relaxations with a learned potential, and not DFT (77 atoms): 2 s on one shared H100.", "rev-vdW-DF2 relaxation of a slab in our DFT code, 5 runs (77 atoms): 60 to 91 s each on 16 vCPUs (AMD EPYC).", "rev-vdW-DF2 single point on a slab in our DFT code, with a search for lower electronic states, 4 runs (77 to 86 atoms): 33 to 431 s each on 16 vCPUs (AMD EPYC, Intel Xeon).", "a search for a fragment's poses with the learned potential PET-MAD (81 atoms): 2,002 s on 16 vCPUs (AMD EPYC).", "a search for a step's saddles with the learned potential PET-MAD, 2 runs (81 to 86 atoms): 2,155 to 2,700 s each on 16 vCPUs (Intel Xeon).", "a search for a fragment's poses among spectators with the learned potential PET-MAD (86 atoms): 698 s on 16 vCPUs (AMD EPYC).", "rev-vdW-DF2 search for a saddle and its ends in our DFT code, with the learned potential PET-MAD choosing the steps (86 atoms): 857 s on 16 vCPUs (AMD EPYC).", "r²SCAN+rVV10 single point on a slab in our DFT code, with a search for lower electronic states, 2 runs (77 to 86 atoms): 268 to 502 s each on 16 vCPUs (Intel Xeon).", "optB88-vdW single point on a slab in our DFT code, with a search for lower electronic states, 2 runs (77 to 86 atoms): 53 to 96 s each on 16 vCPUs (Intel Xeon).", "RPBE single point on a slab in our DFT code, with a search for lower electronic states, 2 runs (77 to 86 atoms): 64 to 92 s each on 16 vCPUs (Intel Xeon).", "rev-vdW-DF2 force constants of an adsorbate by finite differences in our DFT code, 2 runs (86 atoms): 380 to 1,265 s each on 16 vCPUs (AMD EPYC, Intel Xeon)."]}